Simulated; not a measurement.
{"formula": "Zn(HSO4)2", "space_group": "P2_1/c", "property": "Seebeck coefficient against doping and temperature", "of": {"carriers": "electrons"}, "method": {"name": "Boltzmann equation at a constant relaxation time, on r²SCAN's bands with spin–orbit coupling", "program": "The DFT code and BoltzTraP2 26.3.1", "known_error": "In our only tests with gaps over 1 eV in r²SCAN, on three oxides and TiCoSb, whose gaps reach 2.2 eV, it fell short of all 14 measured coefficients, typically by a third. Our checks add no k-points between the lines that a note describes, so a value can occasionally be off by several times what they show, above all where many bands cross near an edge, as in a supercell."}, "notes": ["Each mass is that of one parabolic band with as many electrons and the same conductivity or Seebeck coefficient.", "The values without an axis are for grains of all orientations side by side. In so low a symmetry the axes are the conductivity's principal ones, which are found anew at each doping and temperature.", "While one sign of carrier conducts, the coefficient depends on how the relaxation time changes with energy, and not on its length. The second set of values has scattering in proportion to the density of states, which in doped crystals missed measurements by more, nearly always falling short, and sometimes had the wrong sign.", "The highest power factor is sought among the dopings of 10¹⁷ to 10²¹ per cm³ that give the coefficient the carriers' own sign, and leave the Fermi level within 0.5 eV of the gap.", "Doping only moves the Fermi level in the static crystal's bands, which is crude at 10²¹ per cm³. Phonon drag and polarons are left out, and whether the crystal can be so doped or so heated isn't calculated.", "The remaining notes are on the crystal's structure and ground state.", "The gap in r²SCAN is typically 20 to 30% too narrow, by our tests."], "structure": {"cell": {"a": 4.888, "b": 8.324, "c": 8.061, "beta": 117.83}, "sites": [["Zn", "2a", 0, 0, 0], ["H", "4e", 0.4257, 0.018, 0.6481], ["S", "4e", 0.3296, 0.6785, 0.2778], ["O", "4e", 0.0664, 0.6278, 0.3027], ["O", "4e", 0.3029, 0.6522, 0.7208], ["O", "4e", 0.3175, 0.5869, 0.1063], ["O", "4e", 0.3737, 0.1469, 0.0585]], "relaxed_in": "r²SCAN", "starting_structure": "a calculated one from the Materials Project"}, "values": {"net_doping_per_cm3": [1e+18, 1e+19, 1e+20, 1e+21], "seebeck_coefficient_microvolt_per_K": {"300 K": [-418, -226, -75, null], "600 K": [-508, -312, -135, null], "900 K": [-561, -364, -178, null]}, "seebeck_coefficient_with_scattering_by_density_of_states_microvolt_per_K": {"300 K": [-373, -184, -50, null], "600 K": [-460, -266, -96, null], "900 K": [-512, -315, -133, null]}, "seebeck_coefficient_by_axis_microvolt_per_K": {"best conducting": {"300 K": [null, null, -76, null], "600 K": [-509, -313, -135, null], "900 K": [-562, -365, -180, null]}, "second": {"300 K": [-418, -226, -76, null], "600 K": [-509, -313, -136, null], "900 K": [-563, -366, -180, null]}, "third": {"300 K": [-417, -225, -74, null], "600 K": [-506, -310, -132, null], "900 K": [-558, -361, -174, null]}}, "conductivity_over_relaxation_time_1e18_per_ohm_m_s": {"300 K": [0.05, 0.5, 4.8, null], "600 K": [0.049, 0.49, 4.7, null], "900 K": [0.047, 0.47, 4.6, null]}, "conductivity_over_relaxation_time_by_axis_1e18_per_ohm_m_s": {"best conducting": {"300 K": [null, null, 5.5, null], "600 K": [0.055, 0.55, 5.4, null], "900 K": [0.054, 0.54, 5.3, null]}, "second": {"300 K": [0.051, 0.51, 5.0, null], "600 K": [0.05, 0.5, 4.9, null], "900 K": [0.049, 0.49, 4.8, null]}, "third": {"300 K": [0.043, 0.43, 4.1, null], "600 K": [0.041, 0.41, 4.0, null], "900 K": [0.04, 0.4, 3.8, null]}}, "fermi_level_above_the_conduction_band_bottom_eV": {"300 K": [-0.06, 0.01, 0.13, null], "600 K": [-0.17, -0.05, 0.12, null], "900 K": [-0.31, -0.13, 0.09, null]}, "conductivity_mass_in_electron_masses": {"300 K": [0.56, 0.56, 0.58, null], "600 K": [0.58, 0.58, 0.59, null], "900 K": [0.59, 0.6, 0.61, null]}, "seebeck_mass_in_electron_masses": {"300 K": [0.55, 0.56, 0.56, null], "600 K": [0.56, 0.56, 0.56, null], "900 K": [0.56, 0.57, 0.57, null]}, "highest_power_factor_over_relaxation_time_1e10_W_per_m_K2_s": {"300 K": 3.1, "600 K": 8.6, "900 K": 15}, "doping_at_that_power_factor_per_cm3": {"300 K": 4e+19, "600 K": 1e+20, "900 K": 2e+20}, "seebeck_coefficient_at_that_power_factor_microvolt_per_K": {"300 K": -133, "600 K": -132, "900 K": -136}, "gap_of_these_bands_eV": 5.77}, "ground_state": {"method": "r²SCAN", "program": "dft", "energy_above_hull_meV_per_atom": 0, "magnetic_order": "none"}, "notes_on_the_results": {"notes": ["The bands have a gap of 5.77 eV, against a gap of 5.77 eV without spin–orbit coupling.", "Within 0.3 eV of their bottom, the conduction bands have minima at Γ (one valley).", "The sums count the calculated bands' states within 1.2 eV of the band edges, with BoltzTraP2's limit on the Fermi function's argument (fd._FD_XMAX) set to 60. For the second set, our script finds the mean squared velocity at each energy in bins of 0.005 meV, on up to eight randomly shifted k-meshes.", "BoltzTraP2 interpolated the bands from 431 k-points that symmetry leaves distinct, and misses further points near the edges by about 1 meV. The crystal's lattice planes lie up to 8.3 Å apart, so each k-point near a band edge was put on a line of 16 across the zone, at right angles to those planes. As a check, the sums were repeated with lines of half as many, and with a Fourier series that is smoother from one line to the next, each time with other random shifts. That changes the given tables of Seebeck coefficients and conductivities by 4% or less, with a coefficient's size taken as at least 86 μV/K and at most 500. Any that it changes by over 5%, or doesn't give, is null, as is an axis's coefficient wherever its conductivity is. So is any mass or power factor that rests on one, or itself changes by over 10%, or whose best doping isn't settled.", "A Seebeck coefficient is also null where the Fermi level would lie over 0.5 eV beyond the gap, which wasn't calculated."]}, "run_times": {"this_property": ["r²SCAN+SOC single point with band energies, 3 runs (26 atoms, 36 k-points): from 21 s (bands at 48 k-points) to 35 s (bands at 72 k-points) on 16 vCPUs (AMD EPYC), summing to 85 s.", "r²SCAN+SOC single point with band energies, 2 runs (26 atoms, 36 k-points): 2.1 min (bands at 147 k-points) and 2.3 min (bands at 148 k-points) on 16 vCPUs (Intel Xeon).", "BoltzTraP2, band interpolation and Boltzmann transport, 3 runs (26 atoms, 13 bands): from 24 s to 30 s (both of those: 431 irreducible k-points) on 4 vCPUs (AMD EPYC), summing to 82 s.", "BoltzTraP2, band interpolation and search for valleys (26 atoms, 13 bands, 142 irreducible k-points): 2 s on 4 vCPUs (Intel Xeon).", "Together these used 99 vCPU-minutes."]}}